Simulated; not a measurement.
{"material": "amorphous Sc₀.₈Ti₀.₂O₁.₆ on Si", "family": "amorphous insulators on silicon, germanium and other cubic channels", "design": {"channel": "Si", "host": "Sc", "guest": "Ti", "share": 0.2, "nitrogen": 0}, "what": "one periodic stack of amorphous Sc₀.₈Ti₀.₂O₁.₆ and Si(001), with two interfaces", "formula": "Sc36Ti9O88Si88", "method": "A stack is periodic, with two abrupt interfaces on Si(001), and has no native oxide, interlayer, hydrogen or fixed charge. The insulator has just enough extra anions to take the electrons of the faces' cut bonds. The insulator was melted and quenched between the faces by the learned potential PET-MAD, with every mass set to 25 u, under restraints that keep the channel whole, its back bonds free of anions, the anions apart and the film unpolarised. Then r²SCAN relaxed it for up to about eight steps at one k-point, with the channel's inner planes held, and lined up the two sides by the potentials at their atoms. The insulator's edges are medians over 6 cells of the glass alone, which PET-MAD quenched and r²SCAN relaxed. They are from PBE0 with 1/ε∞ of exact exchange, in one snapshot of PET-MAD's zero-point and 300 K vibrations. The channel's edges are HSE06's at r²SCAN's lattice, with the valence edge raised as spin–orbit coupling raises r²SCAN's. The code is our DFT code, but for the channel's lattice and spin–orbit shift and the glass's ε∞, which are VASP's.", "check_against_measurements": {"summary": "This method failed its check, against internal photoemission from one group on 12 channels and photoemission from seven groups on silicon. Between channels, a change in the insulator's conduction edge over the channel's valence edge was 0.68 eV off (root mean square), where 0.5 was allowed and predicting no change gives 0.70. A change of insulator was 0.69 eV off for electrons, against 0.64, and 0.87 for holes, against 0.92. Without silica, both were about twice as far off as predicting no change. Against internal photoemission, the conduction edges of insulators other than silica lay 0.5 eV too low on silicon, on average, and 0.5 eV too high on germanium. Barriers for holes were 0.7 eV too high on average, and Al₂O₃'s and HfO₂'s on silicon 0.9 to 2.3 eV too high. Nine of the alloy channels weren't compared, SiGe among them. The channel's gap, which the barrier for electrons subtracts, is unchecked, as are the density, the permittivity and the bonds.", "properties": {}}, "caveats": ["The potential feels no long-range field, and it sets where the ions near the interface end up, and so the interface's dipole. Melting eight pairs again in r²SCAN moved their mean barriers by up to 0.7 eV, and the standard errors leave that out.", "A stack has a gap if r²SCAN gives it over 0.3 eV at its one k-point. The others are averaged in, and the mean is unsound if they are the majority.", "By our own rule, a cell is partly crystallised if its cations' strongest Bragg peak is over half a perfect crystal's. Glassy ones have 0.15 to 0.4 of it, and some lie between.", "The hybrid's gaps of these glasses can miss those of real films by about 2 eV either way. Silica's is 9.9 eV against a measured 8.9 (Afanas'ev and Stesmans, 2000)."], "against_photoemission": "This very pair wasn't compared. In the check's Sc₂O₃ on Si, the insulator's conduction edge over the channel's valence edge is 0.33 eV below one group's measured value, and the barrier for holes is 0.51 eV above what follows from that group's gap of the insulator. This design may miss by another amount.", "this_stack": {"electron_barrier_ev": 0.855, "hole_barrier_ev": 3.566, "r2scan_gap_at_one_k_point_ev": 0.435}, "mean_of_all_stacks": {"electron_barrier_ev": 0.99, "hole_barrier_ev": 3.43, "percent_with_a_gap": 100.0}, "partly_crystallised": false, "strongest_bragg_peak_of_the_cations": 0.31, "mean_atom_of_the_channel_faces": {"bonds_to_insulator_anions": 2.0, "bonds_to_insulator_cations": 0.0, "bonds_along_the_face": 0.0, "share_with_under_four_bonds": 0.0}, "largest_force_left_ev_angstrom": 0.101, "quench_ps": 14.4, "structure_from_learned_potential": {"lattice_angstrom": [[10.88, 0.0, 0.0], [0.0, 10.88, 0.0], [0.0, 0.0, 29.909]], "sites_fractional": [["Si", 0.9925, 0.9716, 0.4597], ["Si", 0.2763, 0.2773, 0.4579], ["Si", 0.0183, 0.5362, 0.4525], ["Si", 0.2363, 0.7296, 0.4517], ["Si", 0.5135, 0.0286, 0.4557], ["Si", 0.7331, 0.2242, 0.4574], ["Si", 0.4887, 0.4816, 0.4614], ["Si", 0.7768, 0.77, 0.4628], ["Si", 0.1264, 0.3798, 0.4127], ["Si", 0.3759, 0.1339, 0.4088], ["Si", 0.1272, 0.8738, 0.4086], ["Si", 0.3825, 0.619, 0.4109], ["Si", 0.6299, 0.3764, 0.4132], ["Si", 0.8825, 0.1196, 0.4138], ["Si", 0.6258, 0.8741, 0.4158], ["Si", 0.8746, 0.6379, 0.4085], ["Si", 0.0015, 0.2505, 0.3669], ["Si", 0.2514, 0.0033, 0.3646], ["Si", 0.0016, 0.7539, 0.3623], ["Si", 0.2519, 0.4996, 0.3646], ["Si", 0.5045, 0.2558, 0.3641], ["Si", 0.7506, 0.9985, 0.3667], ["Si", 0.5034, 0.7514, 0.3665], ["Si", 0.7515, 0.5021, 0.3658], ["Si", 0.125, 0.125, 0.3183], ["Si", 0.375, 0.375, 0.3183], ["Si", 0.125, 0.625, 0.3183], ["Si", 0.375, 0.875, 0.3183], ["Si", 0.625, 0.125, 0.3183], ["Si", 0.875, 0.375, 0.3183], ["Si", 0.625, 0.625, 0.3183], ["Si", 0.875, 0.875, 0.3183], ["Si", 0.0, 0.0, 0.2728], ["Si", 0.25, 0.25, 0.2728], ["Si", 0.0, 0.5, 0.2728], ["Si", 0.25, 0.75, 0.2728], ["Si", 0.5, 0.0, 0.2728], ["Si", 0.75, 0.25, 0.2728], ["Si", 0.5, 0.5, 0.2728], ["Si", 0.75, 0.75, 0.2728], ["Si", 0.125, 0.375, 0.2273], ["Si", 0.375, 0.125, 0.2273], ["Si", 0.125, 0.875, 0.2273], ["Si", 0.375, 0.625, 0.2273], ["Si", 0.625, 0.375, 0.2273], ["Si", 0.875, 0.125, 0.2273], ["Si", 0.625, 0.875, 0.2273], ["Si", 0.875, 0.625, 0.2273], ["Si", 0.0, 0.25, 0.1819], ["Si", 0.25, 0.0, 0.1819], ["Si", 0.0, 0.75, 0.1819], ["Si", 0.25, 0.5, 0.1819], ["Si", 0.5, 0.25, 0.1819], ["Si", 0.75, 0.0, 0.1819], ["Si", 0.5, 0.75, 0.1819], ["Si", 0.75, 0.5, 0.1819], ["Si", 0.125, 0.125, 0.1364], ["Si", 0.375, 0.375, 0.1364], ["Si", 0.125, 0.625, 0.1364], ["Si", 0.375, 0.875, 0.1364], ["Si", 0.625, 0.125, 0.1364], ["Si", 0.875, 0.375, 0.1364], ["Si", 0.625, 0.625, 0.1364], ["Si", 0.875, 0.875, 0.1364], ["Si", 0.9998, 0.9958, 0.0897], ["Si", 0.252, 0.2496, 0.089], ["Si", 0.0031, 0.4938, 0.0903], ["Si", 0.2529, 0.7498, 0.0919], ["Si", 0.5005, 0.9972, 0.0899], ["Si", 0.7548, 0.247, 0.0899], ["Si", 0.5021, 0.4947, 0.091], ["Si", 0.7506, 0.7522, 0.0896], ["Si", 0.1232, 0.3685, 0.0413], ["Si", 0.3785, 0.1224, 0.0437], ["Si", 0.129, 0.869, 0.0454], ["Si", 0.3758, 0.6222, 0.0476], ["Si", 0.6291, 0.3713, 0.045], ["Si", 0.8757, 0.119, 0.0423], ["Si", 0.6192, 0.8704, 0.0419], ["Si", 0.8818, 0.6246, 0.0471], ["Si", 0.0234, 0.2151, 0.9943], ["Si", 0.2366, 0.0094, 0.9998], ["Si", 0.023, 0.7254, 0.9999], ["Si", 0.2346, 0.5203, 0.0018], ["Si", 0.5227, 0.2294, 0.9985], ["Si", 0.724, 0.0167, 0.9976], ["Si", 0.5159, 0.7151, 0.9981], ["Si", 0.7389, 0.52, 0.0034], ["O", 0.1282, 0.6321, 0.4714], ["O", 0.2136, 0.6538, 0.7727], ["Ti", 0.5713, 0.3158, 0.6227], ["Sc", 0.2897, 0.5118, 0.8058], ["O", 0.0414, 0.3621, 0.7426], ["O", 0.0308, 0.165, 0.6922], ["O", 0.2898, 0.2798, 0.7028], ["O", 0.0028, 0.9366, 0.6335], ["Sc", 0.9351, 0.1787, 0.8839], ["O", 0.3377, 0.7996, 0.6832], ["O", 0.1247, 0.6173, 0.9825], ["O", 0.1184, 0.5396, 0.8389], ["Sc", 0.1944, 0.5321, 0.9017], ["O", 0.9747, 0.2394, 0.9445], ["Sc", 0.7172, 0.8526, 0.6982], ["O", 0.7807, 0.263, 0.5075], ["O", 0.9424, 0.623, 0.7858], ["O", 0.8292, 0.0184, 0.8642], ["O", 0.1692, 0.1345, 0.5832], ["O", 0.7473, 0.115, 0.7725], ["O", 0.8927, 0.4073, 0.6687], ["O", 0.7384, 0.9378, 0.6393], ["O", 0.2921, 0.782, 0.4976], ["O", 0.4881, 0.8587, 0.6192], ["O", 0.8181, 0.4984, 0.8547], ["Sc", 0.8005, 0.6846, 0.827], ["O", 0.8035, 0.4658, 0.958], ["Sc", 0.8617, 0.069, 0.65], ["O", 0.4812, 0.2845, 0.9514], ["O", 0.4402, 0.818, 0.7728], ["O", 0.0899, 0.086, 0.8659], ["Sc", 0.939, 0.7551, 0.7399], ["O", 0.8534, 0.6074, 0.6002], ["O", 0.3604, 0.5532, 0.8677], ["O", 0.38, 0.3801, 0.4714], ["O", 0.5979, 0.5018, 0.9074], ["O", 0.2246, 0.8979, 0.5738], ["O", 0.6343, 0.6234, 0.9905], ["Sc", 0.9821, 0.5464, 0.5579], ["Sc", 0.2236, 0.6637, 0.706], ["O", 0.3645, 0.5453, 0.6793], ["Sc", 0.1649, 0.2143, 0.7445], ["O", 0.0654, 0.0091, 0.5053], ["O", 0.3944, 0.0586, 0.5972], ["Sc", 0.6293, 0.4219, 0.7971], ["O", 0.5044, 0.1926, 0.6651], ["Ti", 0.1022, 0.7233, 0.8329], ["O", 0.0228, 0.3104, 0.8481], ["Sc", 0.2948, 0.0492, 0.536], ["O", 0.0339, 0.8659, 0.7905], ["Sc", 0.7521, 0.5363, 0.6494], ["Ti", 0.1812, 0.2388, 0.8503], ["O", 0.1693, 0.7096, 0.8939], ["Sc", 0.043, 0.0063, 0.5724], ["O", 0.7198, 0.7515, 0.8854], ["Sc", 0.4734, 0.6849, 0.6479], ["O", 0.6104, 0.621, 0.6124], ["O", 0.1338, 0.1144, 0.9891], ["Ti", 0.0481, 0.3852, 0.6773], ["Sc", 0.6707, 0.5818, 0.5515], ["O", 0.564, 0.9702, 0.6975], ["O", 0.32, 0.6746, 0.6053], ["Sc", 0.0826, 0.9742, 0.6968], ["O", 0.2882, 0.104, 0.8287], ["Sc", 0.9643, 0.7471, 0.634], ["Ti", 0.1351, 0.9975, 0.8105], ["Sc", 0.9579, 0.4449, 0.8039], ["O", 0.4382, 0.0068, 0.5012], ["Sc", 0.3091, 0.8207, 0.9094], ["O", 0.0075, 0.1141, 0.7832], ["O", 0.7536, 0.2555, 0.8933], ["Sc", 0.3027, 0.1922, 0.6386], ["Sc", 0.6081, 0.1382, 0.7269], ["O", 0.5387, 0.2973, 0.7574], ["Sc", 0.6692, 0.0895, 0.8949], ["O", 0.6255, 0.1239, 0.4678], ["O", 0.9421, 0.5001, 0.4966], ["O", 0.8819, 0.8757, 0.4746], ["O", 0.4574, 0.7321, 0.948], ["O", 0.4631, 0.0649, 0.7683], ["O", 0.227, 0.8691, 0.8385], ["Sc", 0.5733, 0.0292, 0.6281], ["O", 0.7046, 0.4032, 0.5888], ["O", 0.6232, 0.1233, 0.9817], ["Sc", 0.219, 0.7048, 0.5514], ["O", 0.9542, 0.7595, 0.8596], ["O", 0.9564, 0.7908, 0.9586], ["Sc", 0.126, 0.3059, 0.5607], ["O", 0.0784, 0.7789, 0.6942], ["O", 0.2579, 0.3292, 0.89], ["O", 0.9522, 0.357, 0.5695], ["O", 0.456, 0.8248, 0.8694], ["O", 0.899, 0.1252, 0.5859], ["O", 0.5903, 0.6989, 0.7079], ["Sc", 0.3847, 0.9503, 0.7225], ["Sc", 0.4164, 0.9487, 0.8242], ["Ti", 0.3272, 0.9006, 0.623], ["O", 0.5443, 0.5247, 0.5087], ["O", 0.1176, 0.5397, 0.6685], ["O", 0.8013, 0.3716, 0.7767], ["O", 0.2095, 0.0168, 0.751], ["Sc", 0.8594, 0.8532, 0.9081], ["O", 0.8921, 0.9447, 0.7158], ["Sc", 0.2669, 0.4915, 0.6217], ["O", 0.6031, 0.4176, 0.6712], ["Ti", 0.8052, 0.2644, 0.5667], ["O", 0.407, 0.353, 0.6112], ["O", 0.2576, 0.3187, 0.798], ["Ti", 0.5264, 0.6787, 0.7629], ["Sc", 0.8752, 0.2286, 0.7393], ["O", 0.6605, 0.1785, 0.5969], ["O", 0.762, 0.1785, 0.6894], ["O", 0.6229, 0.6209, 0.8109], ["O", 0.1606, 0.3311, 0.629], ["Sc", 0.4434, 0.2092, 0.8109], ["O", 0.8354, 0.6999, 0.6844], ["O", 0.4499, 0.5231, 0.7641], ["Sc", 0.5533, 0.6801, 0.8882], ["O", 0.1704, 0.498, 0.5617], ["O", 0.7378, 0.7054, 0.5089], ["O", 0.7754, 0.8146, 0.7752], ["Sc", 0.8565, 0.9854, 0.7909], ["O", 0.524, 0.3471, 0.8447], ["Ti", 0.745, 0.4254, 0.9026], ["Sc", 0.4361, 0.3995, 0.9043], ["O", 0.5288, 0.0779, 0.8552], ["O", 0.2846, 0.946, 0.9545], ["O", 0.2316, 0.2225, 0.5064], ["O", 0.2664, 0.0159, 0.6674], ["O", 0.0491, 0.7205, 0.575], ["O", 0.7578, 0.9746, 0.9465], ["Sc", 0.4428, 0.3904, 0.7073], ["O", 0.3032, 0.4838, 0.9553]]}, "structure_after_r2scan": {"lattice_angstrom": [[10.88, 0.0, 0.0], [0.0, 10.88, 0.0], [0.0, 0.0, 29.909]], "sites_fractional": [["Si", 0.9905, 0.9726, 0.4582], ["Si", 0.2788, 0.2823, 0.4549], ["Si", 0.0333, 0.5183, 0.4506], ["Si", 0.2338, 0.7306, 0.4508], ["Si", 0.5091, 0.0275, 0.457], ["Si", 0.7255, 0.2246, 0.4566], ["Si", 0.4866, 0.4875, 0.4573], ["Si", 0.7922, 0.7546, 0.4626], ["Si", 0.1351, 0.3754, 0.4073], ["Si", 0.3776, 0.1321, 0.4085], ["Si", 0.127, 0.8756, 0.4084], ["Si", 0.3798, 0.623, 0.4093], ["Si", 0.6279, 0.3765, 0.4121], ["Si", 0.8785, 0.1204, 0.4146], ["Si", 0.627, 0.8665, 0.4203], ["Si", 0.8824, 0.624, 0.4091], ["Si", 0.9995, 0.2477, 0.3658], ["Si", 0.2517, 0.0036, 0.3641], ["Si", 0.0017, 0.7516, 0.3627], ["Si", 0.2548, 0.5024, 0.3622], ["Si", 0.5036, 0.255, 0.3634], ["Si", 0.7484, 0.9952, 0.368], ["Si", 0.5052, 0.7532, 0.3664], ["Si", 0.7513, 0.5003, 0.365], ["Si", 0.125, 0.125, 0.3183], ["Si", 0.375, 0.375, 0.3183], ["Si", 0.125, 0.625, 0.3183], ["Si", 0.375, 0.875, 0.3183], ["Si", 0.625, 0.125, 0.3183], ["Si", 0.875, 0.375, 0.3183], ["Si", 0.625, 0.625, 0.3183], ["Si", 0.875, 0.875, 0.3183], ["Si", 0.0, 0.0, 0.2728], ["Si", 0.25, 0.25, 0.2728], ["Si", 0.0, 0.5, 0.2728], ["Si", 0.25, 0.75, 0.2728], ["Si", 0.5, 0.0, 0.2728], ["Si", 0.75, 0.25, 0.2728], ["Si", 0.5, 0.5, 0.2728], ["Si", 0.75, 0.75, 0.2728], ["Si", 0.125, 0.375, 0.2273], ["Si", 0.375, 0.125, 0.2273], ["Si", 0.125, 0.875, 0.2273], ["Si", 0.375, 0.625, 0.2273], ["Si", 0.625, 0.375, 0.2273], ["Si", 0.875, 0.125, 0.2273], ["Si", 0.625, 0.875, 0.2273], ["Si", 0.875, 0.625, 0.2273], ["Si", 0.0, 0.25, 0.1819], ["Si", 0.25, 0.0, 0.1819], ["Si", 0.0, 0.75, 0.1819], ["Si", 0.25, 0.5, 0.1819], ["Si", 0.5, 0.25, 0.1819], ["Si", 0.75, 0.0, 0.1819], ["Si", 0.5, 0.75, 0.1819], ["Si", 0.75, 0.5, 0.1819], ["Si", 0.125, 0.125, 0.1364], ["Si", 0.375, 0.375, 0.1364], ["Si", 0.125, 0.625, 0.1364], ["Si", 0.375, 0.875, 0.1364], ["Si", 0.625, 0.125, 0.1364], ["Si", 0.875, 0.375, 0.1364], ["Si", 0.625, 0.625, 0.1364], ["Si", 0.875, 0.875, 0.1364], ["Si", 0.997, 0.9974, 0.0893], ["Si", 0.2478, 0.2536, 0.0892], ["Si", 1.0, 0.4967, 0.0902], ["Si", 0.2489, 0.7533, 0.0914], ["Si", 0.4968, 0.0008, 0.0899], ["Si", 0.7509, 0.2502, 0.0896], ["Si", 0.4993, 0.497, 0.0906], ["Si", 0.7478, 0.7543, 0.0896], ["Si", 0.117, 0.371, 0.0405], ["Si", 0.3731, 0.1275, 0.044], ["Si", 0.1242, 0.8716, 0.0436], ["Si", 0.3705, 0.6243, 0.0471], ["Si", 0.6245, 0.3741, 0.0433], ["Si", 0.8699, 0.121, 0.0421], ["Si", 0.6147, 0.8737, 0.0418], ["Si", 0.8772, 0.6264, 0.0465], ["Si", 0.0146, 0.2178, 0.9945], ["Si", 0.2305, 0.0183, 0.0001], ["Si", 0.0142, 0.7285, 0.9984], ["Si", 0.2269, 0.5246, 0.0016], ["Si", 0.5141, 0.2335, 0.9976], ["Si", 0.7164, 0.0213, 0.9977], ["Si", 0.5107, 0.7191, 0.9985], ["Si", 0.7328, 0.5252, 0.0024], ["O", 0.1239, 0.6329, 0.4687], ["O", 0.1791, 0.6744, 0.7759], ["Ti", 0.5459, 0.3341, 0.6223], ["Sc", 0.2641, 0.5264, 0.8079], ["O", 0.0183, 0.3734, 0.7415], ["O", 0.0085, 0.1769, 0.6911], ["O", 0.2632, 0.2998, 0.6998], ["O", 0.9803, 0.9539, 0.6318], ["Sc", 0.9127, 0.1861, 0.8853], ["O", 0.3137, 0.8172, 0.6834], ["O", 0.1177, 0.6212, 0.9793], ["O", 0.0957, 0.554, 0.8413], ["Sc", 0.1745, 0.5506, 0.9039], ["O", 0.9599, 0.2438, 0.9451], ["Sc", 0.6958, 0.8721, 0.698], ["O", 0.7684, 0.277, 0.506], ["O", 0.9089, 0.6265, 0.7819], ["O", 0.8045, 0.0285, 0.8638], ["O", 0.1455, 0.1631, 0.5786], ["O", 0.7236, 0.1222, 0.7713], ["O", 0.8677, 0.4308, 0.6682], ["O", 0.7146, 0.9552, 0.6385], ["O", 0.2846, 0.7814, 0.4979], ["O", 0.4643, 0.8793, 0.6188], ["O", 0.7828, 0.5014, 0.8507], ["Sc", 0.7778, 0.6927, 0.8255], ["O", 0.7951, 0.4767, 0.9549], ["Sc", 0.8384, 0.0871, 0.647], ["O", 0.4704, 0.2843, 0.9495], ["O", 0.4176, 0.8361, 0.772], ["O", 0.0677, 0.0983, 0.8644], ["Sc", 0.9168, 0.7671, 0.7395], ["O", 0.8317, 0.622, 0.6], ["O", 0.3425, 0.5666, 0.8682], ["O", 0.3831, 0.383, 0.4702], ["O", 0.5763, 0.5092, 0.9087], ["O", 0.2023, 0.9181, 0.5724], ["O", 0.6289, 0.6287, 0.9886], ["Sc", 0.9448, 0.5802, 0.5491], ["Sc", 0.2039, 0.6805, 0.7079], ["O", 0.3414, 0.5635, 0.6773], ["Sc", 0.1456, 0.2312, 0.7429], ["O", 0.0602, 0.019, 0.504], ["O", 0.3703, 0.0806, 0.5957], ["Sc", 0.6202, 0.4313, 0.8001], ["O", 0.4839, 0.2135, 0.6654], ["Ti", 0.089, 0.741, 0.8328], ["O", 0.9964, 0.3201, 0.8478], ["Sc", 0.2742, 0.0693, 0.5324], ["O", 0.0113, 0.88, 0.7898], ["Sc", 0.7298, 0.5603, 0.6505], ["Ti", 0.1559, 0.2535, 0.8498], ["O", 0.158, 0.7283, 0.893], ["Sc", 0.0255, 0.0279, 0.5706], ["O", 0.6996, 0.7558, 0.8843], ["Sc", 0.4485, 0.7035, 0.6467], ["O", 0.5892, 0.643, 0.6116], ["O", 0.1257, 0.119, 0.9864], ["Ti", 0.0229, 0.404, 0.676], ["Sc", 0.6513, 0.5908, 0.5521], ["O", 0.5409, 0.9897, 0.6968], ["O", 0.2957, 0.6932, 0.605], ["Sc", 0.0568, 0.9887, 0.6961], ["O", 0.2634, 0.1219, 0.8259], ["Sc", 0.9437, 0.7634, 0.6325], ["Ti", 0.1123, 0.013, 0.8087], ["Sc", 0.935, 0.4533, 0.8025], ["O", 0.4219, 0.0153, 0.5007], ["Sc", 0.3027, 0.8286, 0.9134], ["O", 0.9835, 0.1255, 0.7819], ["O", 0.7316, 0.2631, 0.8939], ["Sc", 0.2681, 0.213, 0.6338], ["Sc", 0.5862, 0.1585, 0.7266], ["O", 0.5165, 0.3205, 0.7573], ["Sc", 0.6449, 0.0993, 0.8976], ["O", 0.622, 0.122, 0.4699], ["O", 0.9908, 0.4544, 0.4973], ["O", 0.8885, 0.868, 0.4744], ["O", 0.4489, 0.7396, 0.9483], ["O", 0.4405, 0.0839, 0.7676], ["O", 0.2073, 0.8863, 0.8355], ["Sc", 0.5503, 0.0489, 0.6283], ["O", 0.6702, 0.4214, 0.5847], ["O", 0.6141, 0.1265, 0.98], ["Sc", 0.1958, 0.722, 0.5509], ["O", 0.9341, 0.767, 0.8573], ["O", 0.9437, 0.789, 0.9566], ["Sc", 0.0896, 0.3425, 0.5522], ["O", 0.0562, 0.7931, 0.6933], ["O", 0.2351, 0.3436, 0.8887], ["O", 0.9154, 0.3874, 0.5714], ["O", 0.4375, 0.8348, 0.8685], ["O", 0.8788, 0.1444, 0.5834], ["O", 0.5667, 0.7156, 0.7074], ["Sc", 0.3626, 0.9682, 0.7217], ["Sc", 0.3938, 0.9633, 0.8247], ["Ti", 0.3039, 0.9238, 0.6215], ["O", 0.5406, 0.5464, 0.503], ["O", 0.0966, 0.5573, 0.6703], ["O", 0.7825, 0.3754, 0.7752], ["O", 0.1862, 0.0323, 0.7488], ["Sc", 0.841, 0.8547, 0.908], ["O", 0.8697, 0.957, 0.7151], ["Sc", 0.2381, 0.5097, 0.6215], ["O", 0.579, 0.4387, 0.6695], ["Ti", 0.7825, 0.2844, 0.5657], ["O", 0.3793, 0.37, 0.6114], ["O", 0.2321, 0.3366, 0.7972], ["Ti", 0.5003, 0.6938, 0.7621], ["Sc", 0.8574, 0.2327, 0.7391], ["O", 0.6419, 0.1975, 0.5988], ["O", 0.742, 0.1921, 0.6889], ["O", 0.5988, 0.6281, 0.8084], ["O", 0.1268, 0.353, 0.6261], ["Sc", 0.4208, 0.2256, 0.8107], ["O", 0.8118, 0.7185, 0.6828], ["O", 0.4062, 0.5522, 0.7608], ["Sc", 0.5322, 0.6856, 0.8868], ["O", 0.1409, 0.5267, 0.5626], ["O", 0.7844, 0.6712, 0.5095], ["O", 0.7548, 0.8265, 0.7753], ["Sc", 0.8316, 0.9957, 0.7933], ["O", 0.5039, 0.3597, 0.845], ["Ti", 0.7223, 0.4332, 0.9028], ["Sc", 0.4145, 0.4068, 0.9061], ["O", 0.506, 0.0922, 0.8556], ["O", 0.2855, 0.9624, 0.9541], ["O", 0.2195, 0.2387, 0.5029], ["O", 0.242, 0.036, 0.6652], ["O", 0.0198, 0.7429, 0.5716], ["O", 0.7488, 0.9806, 0.9461], ["Sc", 0.4184, 0.4083, 0.7059], ["O", 0.2937, 0.4914, 0.954]]}, "definitions": "The barrier for holes is the channel's valence edge less the insulator's, and that for electrons is the insulator's conduction edge less the channel's. By our own rule, the glass's valence edge passes over one filled level for every 20 anions, which in oxides usually puts it 0.2 to 0.7 eV under the highest, and with nitrogen can put it further. Its conduction edge passes over up to as many empty levels that are spread over fewer than ten atoms.", "run_times": ["r²SCAN and HSE06 on the channel's crystal in our DFT code (8 atoms): 26 s on 16 vCPUs (Intel Xeon).", "melt, quench and vibrations of the glass with PET-MAD, 6 runs (104 atoms): 1,713 to 5,032 s each on 4 vCPUs (AMD EPYC).", "r²SCAN relaxation of the glass in our DFT code, 6 runs (104 atoms): 136 to 363 s each on 16 vCPUs (AMD EPYC).", "levels of the glass in our DFT code, once with HSE06 and twice with dielectric-dependent PBE0, 6 runs (104 atoms): 237 to 515 s each on 16 vCPUs (AMD EPYC, Intel Xeon).", "melt and quench of the insulator on the channel with PET-MAD, 10 runs (221 atoms): 498 to 1,504 s each on 16 vCPUs (AMD EPYC, Intel Xeon).", "r²SCAN relaxation of the stack in our DFT code, 10 runs (221 atoms): 108 to 782 s each on 16 vCPUs (AMD EPYC, Intel Xeon)."]}